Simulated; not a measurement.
{"formula": "Rh2SbO6", "space_group": "P4_2/mnm", "property": "magnetocrystalline anisotropy and orbital moments", "method": {"name": "r²SCAN with spin–orbit coupling, by second variation with a local stand-in for r²SCAN's exchange–correlation kernel in the spins' response", "program": "dft", "known_error": "On 20 ferromagnetic metals in our tests, given their measured structures and orders, it had the measured easy direction for 15 and the anisotropy constant within a factor of two for 10, but another order can reverse its sign."}, "notes": ["These values belong to the calculated collinear order, which may well not be the real one, and another order would have others.", "The finest k-mesh has 1,728 points, with 114 empty bands and a smearing of 0.1 eV.", "An element's sites are numbered as they come in the structure.", "The remaining notes are on the crystal's structure and ground state.", "Without a U, r²SCAN can turn an insulating oxide or halide with moments into a metal.", "r²SCAN can give a metal moments that are too large, or that the real one lacks, and can choose the wrong order."], "values": {"anisotropy_constant_MJ_per_m3": null}, "structure": {"cell": {"a": 4.571, "c": 9.368}, "sites": [["Rh", "4e", 0, 0, 0.3322], ["Sb", "2a", 0, 0, 0], ["O", "4f", 0.3071, 0.3071, 0], ["O", "8j", 0.3063, 0.3063, 0.3341]], "relaxed_in": "r²SCAN", "starting_structure": "a calculated one from the Alexandria database"}, "ground_state": {"method": "r²SCAN", "program": "dft", "energy_above_hull_meV_per_atom": 6, "magnetic_order": "ferromagnetic"}, "notes_on_the_results": {"notes": ["None of the figures below is given as a value, since it is an oxide or a halide that comes out as a metal, which is often false and then spoils the anisotropy.", "Spin–orbit coupling is added to the collinear state by second variation. In r²SCAN the spin moments within atomic spheres are Rh 0.25, O1 0.05, O2 0.06 μB. The net spin moment gives μ₀M = 0.12 T.", "The easy axis comes out as c. Spins at right angles to it, along a, cost 0.238 meV per magnetic atom more, so K = 0.78 MJ/m³, to within about 0.12 from the k-points and their smearing.", "Orbital moments within atomic spheres, in second variation, with the spins along c and then along a, and positive where parallel to the atom's spin: Rh 0.028 and 0.024; O2 0.004 and 0.002 μB."]}, "run_times": {"this_property": ["r²SCAN single point with force-theorem magnetic anisotropy, 2 runs (18 atoms, 216 k-points, spin-polarised): 36 s and 1.7 min (1,728-point k-mesh for the non-self-consistent bands) on 16 vCPUs (AMD EPYC).", "pymatgen, Ewald sums of magnetic dipoles: 1 s on 4 vCPUs (AMD EPYC).", "Together these used 37 vCPU-minutes."]}}